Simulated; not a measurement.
{"step": "Ru(acac)2(CO)2* → Ru(CH3C(O)CHC(CH2)O)(acac)(CO)2* + H*", "covered_by": "O*, 10 in the cell, or 5.9 a nm²", "abbreviations": {"acac": "acetylacetonate, C5H7O2"}, "face": "Ru(10-15)", "about": "Part of a network of reactions for the thermal atomic layer deposition of Ru on itself. The slab was cut from the crystal at rev-vdW-DF2's lattice (a = 2.711, c = 4.276 Å), and is 7.2 Å thick, with its lowest 50% of atoms held. It has narrow (0001) terraces, between steps of both close-packed sorts. In rev-vdW-DF2's tests of this slab with Cl, CO and an adatom, a finer k-mesh than the energies' moved an energy of adsorption by up to 0.01 eV (0.6%), a wider cell (where the site was the same) by 0.01 eV (0.6%), and more held layers by 0.13 eV (7.0%), where the percentages are of those energies' mean size.", "method": "Plane-wave PAW DFT in our DFT code. rev-vdW-DF2 made the structures and vibrations, from starts that learned potentials proposed, and r²SCAN+rVV10, optB88-vdW and RPBE are single points on those structures. optB88-vdW is close kin to rev-vdW-DF2, so their agreement shows little. RPBE has no dispersion, so it binds large fragments too weakly, to the slab and to each other. A star marks what is adsorbed. Energies are electronic, with no zero-point energy unless they say so. PET-MAD ran with D3 dispersion. The slab is Ru100, with its lowest 50 atoms held, in a cell of 1.69 nm² by 27.5 Å, with a dipole correction. Its k-mesh is 2×2 shifted for structures and 2×2 shifted for energies, which are extrapolated from a Gaussian smearing of 0.2 eV. Each energy had a search for lower electronic states. rev-vdW-DF2's also tested for a magnet, and the other methods have spin only where it found one. In a bond or a structure the slab's atoms are marked (s) and the layer's (l), and z is from the slab's highest atom under the layer alone. Atoms count as bonded within 1.22 times the sum of their covalent radii plus 0.1 Å, and hollows of different stacking aren't told apart. Wavenumbers are with the slab held still, so by the reduced mass the stretch of a bond to one of its atoms is too low, by up to about half where that atom is much the lighter. The layer is held still too, so the stretch of a heavy atom's bond to one of its light atoms can be several times too low. The layer's copies are spectators, and whatever the equation names is added to them. Every structure has that same count, which stay whole on the slab but are arranged anew, and its energy is taken against the layer alone, as its own search arranged it, which needn't be the lowest way. What is added can squeeze the spectators into the rest of a small cell, which can cost more than on a wide face at this coverage. Only a metal atom that is added, bare or in a complex, may bond to spectators, and not if one of its ligands is their like. Any other bond to one counts as another species, and so as another step. Whether such a layer would form, or last at a process's temperature, isn't tested here. Each reactant and product is at its lowest found, in a cell of its own with the whole layer. But Ru(acac)2(CO)2* was sought by landing the free molecule, so a lower form may lie behind a barrier. A path may pass through such a form, and the values still count from the given one.", "the_layer_alone_in_rev-vdW-DF2": {"copies_by_their_bonds": {"O to 3 Ru": 8, "O to 2 Ru": 2}}, "search": "The learned potential PET-MAD began 18 scans and 40 guesses with the bonds half made, tried tops in 64 further arrangements of the spectators, and refined the lowest. A further search put DFT's top on the clean face among the spectators. DFT tried only the lowest few paths, and a lower one may exist. Moves between sites, of the spectators too, are taken to be faster than the step.", "known_errors": ["Against 15 barriers of small molecules on Ru, Rh, Ir and NiAl, derived from measurements (three are those of functionals that match molecular beams, one of them RPBE), the mean absolute error was 0.41 eV (46% of the mean size) in rev-vdW-DF2, 0.50 (55%) in r²SCAN+rVV10, 0.35 (39%) in optB88-vdW and 0.16 (18%) in RPBE. On average rev-vdW-DF2 put the 7 from the gas 0.56 eV (77%) too low, the 5 splittings on the surface 0.29 eV (31%) too low and the 3 recombinations 0.28 eV (22%) too high. In rev-vdW-DF2, 29 differences between them of over 0.2 eV (0.87 on average) were 58% off, and 86% had the right sign. So rev-vdW-DF2 missed our pass mark (0.2 eV and 25%, with differences under 50% off and 85% right in sign). RPBE met it. Trends between faces are barely tested. No measured case had a halogen, a precursor or a large ligand, or was on Mo or a silicide.", "In all 26 whole reactions that were checked against tabulated enthalpies (of metal halides, carbonyls and RuO₄), all four methods put the way from the gaseous precursor to the film too far uphill, by a mean 1.6 to 1.9 eV a molecule (47% to 57% of the mean size). Their spread doesn't show this error, and how it's shared among the steps is unknown.", "That check is of clean faces. Among spectators only two values were checked, water's binding among O on Ru and CO's barrier to burning among O on Rh (with 0.44 of a layer, against the measured 0.5), and the mean absolute error was 0.18 eV (20% of the mean size) in rev-vdW-DF2, 0.33 (37%) in r²SCAN+rVV10, 0.18 (21%) in optB88-vdW and 0.27 (30%) in RPBE. These are too few for a pass.", "A lower arrangement may exist. A fragment that is no step's reactant has seldom had such a start.", "Of 161 random states and tops on covered faces, a search twice as long from another seed found one lower by over 0.1 eV for 29 (18%), by 1.12 eV at most, and only a higher one for 25. It found one for 1 of the 2 that had none.", "In 14 random cases with no spin in the narrower cells, VASP's r²SCAN+rVV10 gave the saddles' heights over their two ends within 0.008 eV of this program's on average (1.0% of their mean size), and 0.04 eV at worst."], "outcome": "The top is a saddle that was converged on DFT's forces, with a negative curvature along its mode. DFT relaxations from its two sides gave the structures before and after it. Those could stop at 0.05 eV/Å, so either may be a shelf and no true minimum.", "top_above_the_reactants_eV": {"clean": {"rev-vdW-DF2": 0.51, "r²SCAN+rVV10": 0.34, "optB88-vdW": 0.56, "RPBE": 1.11}}, "top_above_the_free_molecule_eV": {"clean": {"rev-vdW-DF2": -3.11, "r²SCAN+rVV10": -3.93, "optB88-vdW": -2.97, "RPBE": 0.76}}, "entrance": "PET-MAD pressed the molecule through the layer onto the slab and lifted it off in several ways, and DFT relaxed only the highest point of the lowest one or two, with the height of its centre held and springs that keep its bonds from stretching far, which can raise it. A point whose layer then moved by over 0.8 Å is passed over, so the easiest way in may be lower. It lay 3.6 Å from the slab, and at -0.56 eV against the free molecule in rev-vdW-DF2. So no clear barrier over the gas was seen, but the potential may hide one further in.", "rates": {"about": "By transition-state theory, at kT/h over the highest in free energy of the top and the two sides, with no tunnelling, diffusion or count of equivalent paths. Where two fragments meet, a constant is per site, and is to be multiplied by both coverages. The adsorbate's atoms vibrate harmonically on a rigid slab, with imaginary modes and those under 50 cm⁻¹ raised to that, which understates the entropy of what is loosely bound. They leave out the layer's own vibrations and the entropy of its arrangements. The products apart have no energy here, so no rise to them is counted.", "°C": [200, 300, 400], "from_the_gas": {"about": "Of an ideal gas that is trapped at every collision, and then either leaves or takes this step, on 15 sites a nm². It assumes a free way to where the path begins, which may be a ready hole in the layer, so the real chance may be orders of magnitude lower.", "collisions_per_site_and_s_at_10_Pa": [4300.0, 3900.0, 3600.0], "log10_chance_per_collision_if_the_way_in_is_free": {"rev-vdW-DF2": [0.0, -0.1, -0.7], "r²SCAN+rVV10": [0.0, 0.0, 0.0], "optB88-vdW": [0.0, 0.0, -0.2], "RPBE": [-39.4, -34.1, -30.3], "range": [39.4, 34.1, 30.3], "range_without_RPBE": [0.0, 0.1, 0.7]}}}, "in_rev-vdW-DF2": {"apart": {"Ru(acac)2(CO)2*": "Ru to 1 Ru; O to 1 Ru (×3); C to 2 Ru; C to 1 Ru"}, "along_the_path": {"before": {"eV_against_the_top_on_the_structures_mesh": -0.61, "parting_C2–H4_Å": 1.12, "bonded": "Ru to 1 Ru; O to 1 Ru (×4); C to 1 Ru (×2); C to 3 Ru"}, "top": {"eV_against_the_top_on_the_structures_mesh": 0.0, "parting_C2–H4_Å": 1.58, "bonded": "Ru to 1 Ru; C to 1 Ru (×3); H to 1 Ru; O to 1 Ru (×4); C to 3 Ru"}, "after": {"eV_against_the_top_on_the_structures_mesh": -0.62, "parting_C2–H4_Å": 2.54, "bonded": "Ru to 1 Ru; C to 1 Ru (×3); H to 3 Ru; O to 1 Ru (×4); C to 3 Ru"}}, "at_the_top": {"bonds_to_the_slab_Å": {"Ru1–Ru(s)": [2.85], "C2–Ru(s)": [2.4], "H4–Ru(s)": [1.7], "O7–Ru(s)": [2.11], "C8–Ru(s)": [2.23], "C10–Ru(s)": [2.17], "O15–Ru(s)": [2.14], "O29–Ru(s)": [2.3], "C32–Ru(s)": [2.13, 2.2, 2.2], "O33–Ru(s)": [2.24]}, "own_bonds_Å": {"C2–C6": 1.48, "Ru1–O7": 2.18, "C6–O7": 1.32, "C6–C8": 1.43, "C8–C10": 1.45, "C10–C11": 1.51, "Ru1–O15": 2.08, "C10–O15": 1.38, "C16–C20": 1.5, "Ru1–O21": 2.06, "C20–O21": 1.27, "C20–C22": 1.42, "C22–C24": 1.39, "C24–C25": 1.5, "Ru1–O29": 2.11, "C24–O29": 1.32, "Ru1–C30": 1.84, "C30–O31": 1.16, "Ru1–C32": 2.25, "C32–O33": 1.33}, "bader_charge_e": -1.15, "bader_charges_e": {"Ru1": 1.19, "C2": -0.17, "C6": 0.64, "O7": -1.11, "C8": -0.12, "C10": 0.44, "C11": 0.03, "O15": -1.0, "C16": 0.01, "C20": 0.77, "O21": -1.07, "C22": -0.02, "C24": 0.65, "C25": 0.01, "O29": -1.08, "C30": 1.0, "O31": -1.09, "C32": 0.17, "O33": -1.03}, "work_function_eV": {"the_layer_alone": 5.87, "with_it": 4.58}, "wavenumbers_cm-1": "1006i 49 52 56 63 78 90 110 112 112 121 134 157 176 189 200 210 211 230 238 244 256 258 270 274 297 311 321 332 354 385 400 424 433 436 452 459 499 505 534 548 566 574 602 617 640 665 675 742 797 811 852 894 902 935 982 998 1000 1001 1007 1017 1017 1059 1089 1096 1178 1190 1240 1248 1315 1336 1343 1355 1357 1388 1412 1412 1414 1417 1424 1430 1432 1496 1554 1676 1994 2922 2939 2947 2955 2990 3001 3013 3015 3033 3041 3051 3062 3105", "to_the_nearest_spectators_Å": ["H3–O(l) 2.19", "H5–O(l) 2.47", "H28–O(l) 2.47"]}}, "notes": ["The two faces' tops are bound in unlike ways, so their difference includes a change of path.", "In RPBE the reactant lies above the free molecule at this structure, so barriers and rates from that state mean little there."], "doubts": ["Some of these results are doubtful; see the notes after them."], "notes_on_the_results": {"doubts": ["In rev-vdW-DF2 1 of 5 starts of Ru(acac)2(CO)2* on the clean face didn't stay as they were. The lowest of those became Ru(acac)2(CO)* + CO*, 0.40 eV below the given state, which may be short-lived."]}, "run_times": ["a search for a fragment's layers with the learned potential PET-MAD (140 atoms): 4,876 s on 16 vCPUs (AMD EPYC).", "anneals by molecular dynamics, and relaxations with a learned potential, and not DFT (110 atoms): 48 s on one shared H100.", "relaxations with a learned potential, and not DFT (110 atoms): 1 s on one shared H100.", "rev-vdW-DF2 relaxation of a slab in our DFT code, 5 runs (110 atoms): 116 to 485 s each on 16 vCPUs (AMD EPYC, Intel Xeon).", "rev-vdW-DF2 single point on a slab in our DFT code, with a search for lower electronic states, 4 runs (110 to 143 atoms): 84 to 2,256 s each on 16 vCPUs (AMD EPYC, Intel Xeon).", "a search for a fragment's poses with the learned potential PET-MAD (133 atoms): 3,093 s on 16 vCPUs (AMD EPYC).", "a search for a step's saddles with the learned potential PET-MAD, 3 runs (133 to 143 atoms): 1,041 to 4,206 s each on 16 vCPUs (AMD EPYC, Intel Xeon).", "a search for a fragment's poses among spectators with the learned potential PET-MAD (143 atoms): 1,763 s on 16 vCPUs (AMD EPYC).", "rev-vdW-DF2 search for a saddle and its ends in our DFT code, with the learned potential PET-MAD choosing the steps, 3 runs (143 atoms): 1,334 to 7,783 s each on 16 vCPUs (AMD EPYC, Intel Xeon).", "r²SCAN+rVV10 single point on a slab in our DFT code, with a search for lower electronic states, 2 runs (110 to 143 atoms): 303 to 1,116 s each on 16 vCPUs (AMD EPYC, Intel Xeon).", "optB88-vdW single point on a slab in our DFT code, with a search for lower electronic states, 2 runs (110 to 143 atoms): 178 to 210 s each on 16 vCPUs (Intel Xeon).", "RPBE single point on a slab in our DFT code, with a search for lower electronic states, 2 runs (110 to 143 atoms): 96 to 164 s each on 16 vCPUs (Intel Xeon).", "rev-vdW-DF2 force constants of an adsorbate by finite differences in our DFT code, 6 runs (143 atoms): 1,398 to 2,690 s each on 16 vCPUs (AMD EPYC, Intel Xeon)."]}